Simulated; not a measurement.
{"host": "amorphous Cu₆₀Zr₄₀", "what": "The cells of an amorphous conductor, as hosts for diffusing guests.", "lab_check": "Only four hosts' densities were compared with measured ones, and with no pass mark. The main method's was 3% under that of Ta–Si–N (from Pokela et al.'s atomic density, 1991), 7% over that of Ni–P (Ogi et al., 2002), 0.2% under that of CuZr (as quoted in arXiv:2508.11989), and 3% under that of Pd₄Si (as quoted by Rodríguez et al., 2022).", "method": "Plane-wave PAW r²SCAN, with a Gaussian smearing of 0.1 eV. The lattices and values are on a shifted 2×2×2 mesh, and the atoms were last relaxed at the one k-point (¼, ¼, ¼). PBEsol's and RPBE's densities only scale those cells to the same pressure. The states at the Fermi level are a mean over 0.5 eV, of both spins. Neighbours lie within 0.45 Å of the sum of the two covalent radii.", "cells": "3 periodic cells with no surface, chosen from four or five for a low energy and no strong Bragg peak, though so small a cell can be partly ordered or demixed. Learned potentials quenched them from the melt (NEP89, under 1 GPa, at about 1 and 30 K/ps). The learned PET-MAD-S 1.6 annealed each briefly and kept whichever of 560 or more local disturbances, swaps of unlike atoms among them, lowered it, and r²SCAN relaxed it to about zero stress. Such a glass can still settle further, and a deposited film can be more porous, less pure or crystalline.", "atoms_in_a_cell": {"Cu": 60, "Zr": 40}, "in_r²SCAN_without_spin": {"density_g_cm3": 7.67, "one_cell's_rough_bulk_modulus_GPa": 130, "states_at_the_Fermi_level_per_eV_and_atom": 0.73}, "density_g_cm3": {"r²SCAN": 7.67, "PBEsol": 7.85, "RPBE": 7.3}, "neighbours_in_r²SCAN": {"Cu around Cu": {"count": 5.02, "mean_Å": 2.6}, "Zr around Cu": {"count": 5.87, "mean_Å": 2.87}, "Cu around Zr": {"count": 8.81, "mean_Å": 2.87}, "Zr around Zr": {"count": 6.27, "mean_Å": 3.35}}, "cells_in_r²SCAN_Å": [{"lattice": [[11.705, 0.136, -0.236], [0.138, 11.748, 0.167], [-0.237, 0.166, 11.778]], "atoms": "Cu 11.50 8.89 6.94; Cu 5.15 3.94 1.02; Cu 5.40 2.97 3.61; Cu 6.72 11.19 11.66; Cu 6.43 1.77 0.15; Cu 2.61 6.98 10.54; Cu 8.91 3.53 8.91; Cu 2.30 11.51 1.40; Cu 2.21 9.31 2.55; Cu 7.18 7.93 7.71; Cu 0.11 5.57 3.32; Cu 9.98 7.76 11.21; Cu 0.67 10.95 3.48; Cu 11.03 6.66 7.66; Cu 10.31 7.69 1.90; Cu 0.42 11.16 7.83; Cu 6.08 7.67 2.67; Cu 11.23 3.15 2.13; Cu 9.51 5.71 9.69; Cu 3.32 2.12 4.62; Cu 3.05 11.25 3.94; Cu 9.40 11.45 0.82; Cu 1.78 7.51 8.22; Cu 4.39 11.78 11.85; Cu 2.32 10.00 8.66; Cu 7.13 9.54 3.90; Cu 4.22 10.88 9.69; Cu 4.52 10.39 7.26; Cu 5.66 6.03 7.83; Cu 1.45 1.59 2.87; Cu 2.12 3.31 6.56; Cu 5.42 9.10 11.41; Cu 4.61 9.33 4.99; Cu 0.85 3.41 4.53; Cu 7.01 6.00 1.02; Cu 10.49 1.21 6.05; Cu 8.97 9.96 10.63; Cu 7.08 4.38 5.04; Cu 0.71 4.44 0.85; Cu 10.52 1.49 8.51; Cu 10.99 10.68 5.30; Cu 9.40 8.19 8.72; Cu 11.56 0.90 0.85; Cu 9.59 10.00 3.18; Cu 10.45 6.33 5.32; Cu 1.41 3.16 9.77; Cu 4.95 5.44 10.44; Cu 3.67 7.16 6.53; Cu 1.86 2.28 0.49; Cu 2.63 4.74 11.54; Cu 8.44 11.41 5.22; Cu 5.72 2.44 5.97; Cu 7.56 1.92 4.25; Cu 5.50 5.39 3.20; Cu 5.67 0.94 9.64; Cu 1.13 1.60 8.00; Cu 9.21 2.16 0.87; Cu 6.53 0.47 7.33; Cu 6.76 9.95 6.37; Cu 10.75 11.59 10.49; Zr 10.05 0.92 3.31; Zr 4.42 6.64 0.89; Zr 0.07 8.28 4.10; Zr 4.94 10.00 2.27; Zr 3.19 7.20 3.75; Zr 5.37 0.15 4.75; Zr 9.50 10.88 7.85; Zr 3.11 5.01 8.52; Zr 8.24 1.08 10.04; Zr 6.11 7.23 5.40; Zr 7.58 3.67 2.30; Zr 1.44 0.33 10.30; Zr 2.67 9.46 11.61; Zr 0.11 8.93 9.93; Zr 3.73 1.26 7.61; Zr 2.67 4.32 2.69; Zr 1.29 5.98 5.94; Zr 11.26 3.84 7.32; Zr 1.20 0.87 5.44; Zr 4.26 4.59 5.56; Zr 9.93 3.94 4.42; Zr 4.13 1.44 2.03; Zr 8.05 8.91 1.20; Zr 7.33 4.12 10.99; Zr 10.78 3.00 10.78; Zr 3.93 2.61 10.62; Zr 11.56 9.91 0.85; Zr 8.49 5.58 7.09; Zr 8.45 6.55 3.47; Zr 0.37 5.70 10.14; Zr 7.14 0.21 2.21; Zr 9.87 5.29 0.91; Zr 8.33 2.33 6.72; Zr 5.96 3.45 8.40; Zr 6.78 10.08 9.12; Zr 2.16 9.42 6.04; Zr 9.07 8.61 5.77; Zr 7.30 7.18 10.28; Zr 1.23 7.01 1.21; Zr 4.39 8.13 8.94"}, {"lattice": [[11.504, -0.231, 0.053], [-0.227, 11.86, 0.156], [0.052, 0.155, 11.867]], "atoms": "Cu 3.19 11.67 0.61; Cu 4.76 4.90 10.40; Cu 9.16 7.29 9.35; Cu 10.36 2.40 7.07; Cu 1.47 8.50 5.89; Cu 3.44 5.95 0.28; Cu 0.05 7.94 3.69; Cu 8.02 4.95 5.77; Cu 6.23 3.25 11.52; Cu 7.94 5.12 3.20; Cu 1.83 10.30 11.01; Cu 0.20 2.65 11.89; Cu 8.93 3.07 9.07; Cu 6.10 2.92 9.05; Cu 11.46 1.03 5.21; Cu 6.89 11.48 6.11; Cu 0.06 10.94 9.25; Cu 6.89 10.67 8.38; Cu 3.79 7.76 6.15; Cu 9.85 5.39 11.06; Cu 1.57 7.17 1.87; Cu 10.39 1.07 9.46; Cu 4.65 8.54 3.79; Cu 3.57 1.65 2.43; Cu 4.64 1.45 10.34; Cu 5.84 6.67 11.84; Cu 1.72 7.80 11.31; Cu 5.01 2.96 6.19; Cu 3.67 3.60 4.17; Cu 8.64 9.93 5.20; Cu 0.92 10.90 6.94; Cu 2.27 9.10 3.56; Cu 11.31 6.07 5.52; Cu 6.82 3.32 4.42; Cu 2.67 11.45 8.50; Cu 8.25 7.34 11.71; Cu 8.43 8.98 7.49; Cu 3.65 4.95 6.31; Cu 8.31 0.19 1.46; Cu 1.41 0.78 1.13; Cu 3.95 10.94 2.92; Cu 2.60 4.71 2.21; Cu 11.17 -0.09 2.75; Cu 4.09 7.86 10.41; Cu 7.77 4.93 0.78; Cu 0.85 1.33 7.74; Cu 9.12 10.21 9.57; Cu 5.83 10.04 1.77; Cu 10.08 1.81 2.07; Cu 1.84 11.80 3.59; Cu 0.09 6.67 9.63; Cu 7.77 2.67 2.26; Cu 9.96 4.13 1.73; Cu 7.47 6.71 7.42; Cu 6.53 10.52 3.89; Cu 4.60 9.49 8.04; Cu 2.46 5.73 9.96; Cu 4.27 6.51 2.46; Cu 6.26 4.60 7.35; Cu 0.27 5.33 3.16; Zr 10.04 6.74 1.78; Zr 4.69 10.68 10.54; Zr 5.69 5.83 4.84; Zr 9.11 9.57 2.46; Zr 6.30 8.76 5.94; Zr 1.83 1.03 10.27; Zr 1.54 6.13 7.51; Zr 8.97 7.25 4.78; Zr 3.23 3.15 11.90; Zr 9.63 11.52 7.26; Zr 8.74 0.68 4.10; Zr 6.73 8.33 9.57; Zr 7.39 5.20 9.94; Zr 7.47 0.73 9.93; Zr 3.49 10.41 5.63; Zr 7.62 10.00 11.80; Zr 10.85 8.29 7.44; Zr 5.47 1.11 4.28; Zr 5.41 4.16 1.98; Zr 1.04 2.68 2.92; Zr 9.86 5.21 7.67; Zr 6.81 7.47 2.33; Zr 0.75 5.14 0.29; Zr 9.00 2.71 11.68; Zr 9.87 3.62 4.52; Zr 7.72 2.24 6.82; Zr 10.75 8.64 11.02; Zr 10.29 11.66 11.95; Zr 0.29 3.68 9.29; Zr 3.70 8.70 1.04; Zr 5.18 0.56 7.60; Zr 4.73 6.52 8.20; Zr 2.72 1.36 5.82; Zr 3.37 3.30 8.52; Zr 2.38 6.45 4.32; Zr -0.17 10.32 4.70; Zr 5.86 0.82 0.93; Zr 1.15 3.77 5.96; Zr 0.77 9.88 1.59; Zr 2.15 8.82 8.74"}, {"lattice": [[11.774, -0.291, -0.063], [-0.291, 11.465, 0.024], [-0.063, 0.025, 11.927]], "atoms": "Cu 11.19 5.11 11.45; Cu 7.52 3.05 11.62; Cu 2.06 0.40 3.23; Cu 2.05 5.50 8.29; Cu -0.05 1.47 11.02; Cu 5.40 3.63 10.51; Cu 1.80 8.99 3.99; Cu 5.24 2.29 0.60; Cu 5.92 9.92 4.83; Cu 9.83 0.50 2.94; Cu 10.68 5.54 3.66; Cu 8.86 6.02 5.28; Cu 6.77 5.01 8.85; Cu 8.24 7.04 9.29; Cu 8.69 11.24 7.65; Cu 2.96 4.97 3.47; Cu 0.06 8.17 2.17; Cu 3.86 1.28 7.11; Cu 7.27 11.20 9.75; Cu 8.98 4.95 10.38; Cu 10.22 0.12 5.45; Cu 1.11 7.63 11.89; Cu 9.93 2.95 11.28; Cu 4.17 5.60 9.87; Cu 2.00 3.14 7.43; Cu 8.44 1.86 6.62; Cu 11.31 -0.01 8.66; Cu 9.66 7.28 7.26; Cu 1.84 5.68 10.73; Cu 0.19 0.26 1.52; Cu 5.04 9.76 9.63; Cu 6.86 0.44 0.20; Cu 2.66 7.25 2.26; Cu 6.70 7.63 4.15; Cu 2.89 3.41 10.01; Cu 7.98 0.31 4.72; Cu 3.15 10.49 8.03; Cu 10.81 9.53 6.93; Cu 0.64 4.07 4.24; Cu 6.99 7.09 1.64; Cu 4.89 6.09 2.45; Cu 1.16 6.68 4.30; Cu 6.29 4.37 1.31; Cu 10.89 7.69 5.16; Cu 4.77 3.32 2.96; Cu 2.76 10.32 10.60; Cu 0.18 1.64 4.16; Cu 5.67 7.43 9.23; Cu 0.83 9.83 8.76; Cu 4.13 6.39 7.33; Cu 2.47 5.15 5.91; Cu 9.85 1.77 9.11; Cu 9.97 9.65 1.36; Cu 4.77 8.79 7.08; Cu 7.08 4.05 6.42; Cu 4.80 4.65 5.29; Cu 2.03 2.92 2.34; Cu 1.11 3.52 11.85; Cu 7.13 9.11 8.22; Cu 4.67 10.40 0.26; Zr 9.12 7.61 3.02; Zr 4.61 3.75 7.80; Zr 9.74 7.38 11.89; Zr 9.15 4.80 1.49; Zr 0.12 3.88 9.38; Zr 2.52 1.18 0.31; Zr 1.99 1.03 9.12; Zr 1.28 0.05 6.32; Zr 7.46 10.36 2.53; Zr 2.29 9.82 1.50; Zr 3.45 10.68 5.17; Zr 11.22 9.99 3.76; Zr 4.02 7.69 11.86; Zr 4.92 0.98 10.15; Zr 7.64 2.14 2.24; Zr 11.44 6.87 9.26; Zr 9.28 4.53 7.74; Zr 0.78 5.51 1.81; Zr 6.03 1.95 5.10; Zr 6.74 6.72 6.79; Zr 7.36 2.38 8.97; Zr 6.92 4.92 3.79; Zr 1.55 8.35 6.66; Zr 2.88 2.46 4.88; Zr 3.90 7.28 4.83; Zr 6.66 5.99 11.27; Zr 9.37 0.31 11.77; Zr 8.44 9.23 5.72; Zr 11.11 2.43 1.72; Zr 2.90 7.96 9.22; Zr 4.82 0.59 2.53; Zr 9.48 3.18 4.47; Zr 11.29 2.18 6.69; Zr 5.83 11.31 7.38; Zr -0.09 5.60 6.50; Zr 7.00 9.13 11.48; Zr 9.50 9.36 9.44; Zr 5.02 8.84 2.44; Zr 3.62 4.46 0.62; Zr 0.12 10.14 11.30"}], "run_times": ["r²SCAN relaxations of a host's cell, and its pressures in PBEsol and RPBE, in the DFT code, 4 runs (100 atoms): 47 to 55 s each on one H200.", "a search for open vacancies on the learned potential PET-MAD-S 1.6, 3 runs (100 atoms): 731 to 1,609 s each on 8 vCPUs (AMD EPYC).", "a search for paths on the learned potential PET-MAD-S 1.6, 3 runs (99 atoms): 1,761 to 3,842 s each on 4 vCPUs (AMD EPYC).", "r²SCAN relaxations and elastic bands in the DFT code, for a hop into a vacancy, 8 runs (99 atoms): 22 to 60 s each on one H200.", "r²SCAN relaxations and elastic bands in the DFT code, for a hop into a vacancy, 2 runs (99 atoms): 24 to 34 s each on one H100.", "searches for lower electronic states, and single points in r²SCAN, PBEsol and RPBE, in the DFT code (100 atoms): 50 s on one H100.", "searches for lower electronic states, and single points in r²SCAN, PBEsol and RPBE, in the DFT code, 2 runs (100 atoms): 62 to 70 s each on one H200.", "r²SCAN relaxations at two volumes in the DFT code (100 atoms): 20 s on one H200."]}